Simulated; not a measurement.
{"capacitor": "A film of wurtzite AlN (0001), 8 cation planes thick, at the polar bulk's lattice, between Al(111) electrodes", "model": "It's a periodic stack at 0 K, which starts as one domain with abrupt, coherent interfaces, though the search may move their outermost anions. One slab of the electrode joins the film's top to the next image's bottom, which shorts the capacitor. The cell's area is 58.3 Å², each plane has 7 of the film's cations, and the electrodes are strained onto it. Unless a change is named, the film starts stoichiometric, in whole bilayers. Polarisation is counted from the flat, layered form's, so it points to the metal-polar face.", "method": "Plane-wave PAW DFT in VASP 6.6.1 at 520 eV, with 4 irreducible k-points, Gaussian smearing of 0.15 eV and no spin. For each face the learned potential PET-MAD proposed structures, from a basin-hopping search of the registry and the outermost atoms' places, at one orientation of the electrode. Where it found several low ones, they were ranked by three DFT steps each, in a film of 6 cation planes whose middle was held as in the bulk. The whole stack's atoms and its third cell vector were then relaxed in r²SCAN+rVV10, with PET-MAD proposing the steps. Every other method is a single point on that structure. A barrier is the distance from the Fermi level to the film's band edge, extrapolated to its outermost cations along the straight line of the electrostatic potential at its middle's atoms, whose slope is the field. In a polar (001) fluorite that line is fitted with a tail from each face, which falls to 31% a plane, so its field is the one that the middle would have without the faces' distortions. r²SCAN+rVV10's edges are those of a crystal that repeats the film's middle, on a Γ-centred mesh and without spin–orbit coupling. Each other method's edges are those, moved by its difference from r²SCAN+rVV10 in the bulk. r²SCAN+rVV10, PBEsol, LDA and RPBE, whose gaps are too small, are each self-consistent in the whole stack, as is TASK, whose gap is wider. The values with HSE06's edges keep r²SCAN+rVV10's potential and Fermi level in the stack. The polarisation is the Berry phase of the crystal that repeats the middle, and the displacement field adds the electrons' response to the film's field, by PBEsol's optical permittivity. A layer's offset is null where it lacks a fifth or more of the bulk's anions. A contact is a pair within 1.2 times the sum of its covalent radii, and isn't a bond where anions lie between two metals.", "known_errors": "These ideal interfaces miss our marks against measured ones, which are rough, oxidised and full of defects. Our 52 barriers with HSE06's edges are a mean of 0.6 eV (28%) off, counting three that we couldn't calculate as wholly wrong, and their changes between electrodes 0.47 eV (94%), with 71% of signs right. In GaN the Fermi level always came out too near the valence band, by up to 1.2 eV. In our own tests, HSE06 in the whole stack differed from its edges alone by a mean of 0.15 eV, and by up to 0.7 (25%). An electrode twice as thick moved two stacks' barriers by up to 0.07 eV (3%), and Quantum ESPRESSO matched VASP's PBEsol barriers to a mean of 0.01 eV (under 1%). The barriers' changes on switching also miss our mark. Eight are a mean of 0.7 eV (130%) from measured ones, which is worse than guessing no change. SrRuO₃'s screening length on BaTiO₃ is 2.1 and 3.4 times two measured ones. An electrode twice as thick moved two stacks' changes by 0.05 eV (14 and 10%). Faces of nearly the same energy can have very different barriers, and the search can miss a lower one. Between HfO₂, Hf₀.₅Zr₀.₅O₂ and ZrO₂ on one electrode, beyond the usual shift between those films, 30% of the barriers differed by over 0.25 eV (14% of their mean), and the worst by 2.5 eV, which can reverse the change on switching. So such a difference may come from the face that was found, and not from the film or electrode.", "numerical_checks": "The relaxation took 5 DFT points, and left a largest force of 0.028 eV/Å. A single point with spin ended with no moment over 0.05 µB. A finer k-mesh moves PBEsol's barriers by up to 0.024 eV (0.6% of its gap), and the voltage across the film from 0.072 to 0.086 V (by 19%).", "the_film's_bulk": {"lattice": "stress-free", "atoms_in_its_cell": 4, "that_cell's_r²SCAN+rVV10_edges_A": [3.101, 3.101, 4.968], "angles_deg": [90.0, 90.0, 120.0], "gaps_eV": {"r²SCAN+rVV10": 4.93, "PBEsol": 4.22, "LDA": 4.32, "RPBE": 4.34, "TASK": 6.01, "HSE06": 5.67}, "the_polar_phase's_r²SCAN+rVV10_polarisation_across_the_film_uC_per_cm2": 135.2, "its_PBEsol_optical_permittivity": 4.7}, "the_electrodes": {"crystal": "fcc Al", "face": "Al(111)", "r²SCAN+rVV10_bulk_a_b_c_A": [3.984, 3.984, 3.984], "principal_strains_to_fit_the_film_percent": [-2.9, -2.9], "atomic_planes": 5, "atoms_in_its_first_plane": {"Al": 9}}, "on_switching": {"about": "The downward state is the upward one inverted. Each polarity has its own lowest interfaces, so these include any change in their bonding or registry, which a real electrode may not follow. The effective screening length is ε₀ times the barrier's change over the displacement field's, and is negative where that bonding outweighs the imperfect screening.", "either_electrode": {"electron_barrier_with_the_polarisation_pointing_away_less_towards_it_eV": {"r²SCAN+rVV10": -0.09, "PBEsol": -0.07, "LDA": -0.06, "RPBE": -0.08, "TASK": -0.15, "the_methods_agree_in_sign": "yes", "PBEsol_on_a_finer_k-mesh": -0.09}, "r²SCAN+rVV10_effective_screening_length_A": -0.003}}, "polarised_upwards": {"outcome": "It stays polar, with 100% of the bulk's polarisation across its middle.", "between_the_outermost_cation_planes_A": 17.43, "barriers_at_the_bottom_and_top_eV": {"HSE06's edges on r²SCAN+rVV10's line-up": {"for_electrons": [2.35, 2.44], "for_holes": [3.33, 3.23]}, "r²SCAN+rVV10": {"for_electrons": [2.25, 2.35], "for_holes": [2.68, 2.58]}, "PBEsol": {"for_electrons": [1.82, 1.89], "for_holes": [2.4, 2.33]}, "LDA": {"for_electrons": [1.9, 1.97], "for_holes": [2.42, 2.36]}, "RPBE": {"for_electrons": [1.92, 2.0], "for_holes": [2.42, 2.35]}, "TASK": {"for_electrons": [2.99, 3.14], "for_holes": [3.03, 2.88]}, "PBEsol_on_a_finer_k-mesh": {"for_electrons": [1.83, 1.92], "for_holes": [2.39, 2.31]}}, "upward_field_in_the_film_MV_per_cm": {"r²SCAN+rVV10": 0.5, "PBEsol": 0.4, "LDA": 0.4, "RPBE": 0.4, "TASK": 0.9}, "r²SCAN+rVV10_in_the_middle": {"upward_polarisation_of_its_structure_at_no_field_uC_per_cm2": 135.6, "upward_displacement_field_uC_per_cm2": 135.8, "strain_across_the_film_percent": 0.0}, "r²SCAN+rVV10_cation_planes_from_the_bottom": {"height_A": [0.0, 2.49, 4.97, 7.46, 9.94, 12.43, 14.91, 17.43], "cations'_offset_above_their_layer's_anions_A": [0.58, 0.59, 0.59, 0.59, 0.59, 0.59, 0.59, 0.62], "that_offset_in_the_bulk_A": [0.59, 0.59, 0.59, 0.59, 0.59, 0.59, 0.59, 0.59], "states_at_the_Fermi_level_per_eV_and_cation": [0.0036, 0.00034, 3.4e-05, 5.9e-06, 3.9e-05, 0.00034, 0.0043, 0.032], "cations'_mean_Bader_charge_e": [2.4, 2.4, 2.4, 2.4, 2.4, 2.4, 2.4, 2.12]}, "r²SCAN+rVV10_interfaces": {"bottom": {"outermost_cations_to_the_electrode's_first_plane_A": 2.85, "that_plane's_buckling_A": 2.01, "outermost_non-metals'_heights_beyond_those_cations_A": {"N": [0.46, 0.59, 0.59, 0.59, 0.61, 0.61, 0.61]}, "contacts_from_the_film_to_the_electrode": [{"pair": "N–Al", "per_nm2": 12.0, "shortest_and_mean_A": [1.91, 1.93]}, {"pair": "Al–Al", "per_nm2": 1.7, "shortest_and_mean_A": [2.9, 2.9]}], "Bader_charge_of_the_electrode's_nearer_half_e_per_nm2": 6.88, "outermost_non-metals'_mean_Bader_charges_e": {"N": -2.41}, "search": "PET-MAD relaxed 192 structures, and DFT tried 3. In J/m² over the chosen one they had 0.00, 0.25, 0.25 in r²SCAN+rVV10, roughly, and 0.00, 0.30, 0.31 on PET-MAD."}, "top": {"outermost_cations_to_the_electrode's_first_plane_A": 2.59, "that_plane's_buckling_A": 0.16, "outermost_non-metals'_heights_beyond_those_cations_A": {"N": [-0.63, -0.63, -0.63, -0.63, -0.62, -0.62, -0.59]}, "contacts_from_the_film_to_the_electrode": [{"pair": "Al–Al", "per_nm2": 12.0, "shortest_and_mean_A": [2.68, 2.77]}], "Bader_charge_of_the_electrode's_nearer_half_e_per_nm2": -3.34, "outermost_non-metals'_mean_Bader_charges_e": {"N": -2.41}, "search": "Of 192 structures relaxed on PET-MAD, no other was distinct and low enough to try in DFT."}}, "r²SCAN+rVV10_structure": {"formula": "N56Al101", "cell_A": [[-1.55, 8.056, 0.0], [-7.752, 2.685, 0.0], [-1.097, -1.131, 33.125]], "only_these_atoms_are_printed": "those from 0.7 Å inside the outermost cations' planes to 3.7 Å outside", "atoms_x_y_z_A": "Al -8.10 6.39 -2.52; Al -6.00 9.27 -2.52; Al -4.57 6.00 -2.52; Al -5.85 3.60 -2.47; Al -1.72 1.32 -2.47; Al -1.79 6.00 -2.47; Al -3.13 3.64 -2.39; N -7.78 6.33 -0.61; N -4.68 6.31 -0.61; N -6.21 9.01 -0.61; N -6.21 3.63 -0.59; N -1.58 0.97 -0.59; N -1.58 6.31 -0.59; N -3.12 3.64 -0.46; Al -0.02 0.06 -0.06; Al -4.67 8.10 -0.03; Al -6.23 5.43 -0.02; Al -7.76 8.12 -0.02; Al -4.67 2.73 0.04; Al -1.56 2.75 0.04; Al -3.13 5.43 0.04; N -6.22 5.43 16.80; N -7.77 8.11 16.80; N -0.02 0.06 16.80; N -1.57 2.75 16.80; N -4.68 2.75 16.81; N -4.66 8.12 16.81; N -3.12 5.43 16.84; Al -6.22 9.01 17.41; Al -7.77 6.31 17.43; Al -3.13 3.63 17.43; Al -4.68 6.34 17.43; Al -6.24 3.65 17.44; Al -1.56 0.97 17.44; Al -1.55 6.32 17.44; Al -7.82 4.59 19.93; Al -3.17 5.50 19.98; Al -8.34 7.26 20.00; Al -5.73 6.41 20.01; Al -8.85 9.93 20.03; Al -5.25 3.72 20.04; Al -2.68 2.81 20.04; Al -3.65 8.19 20.05; Al -6.26 9.08 20.09"}}, "notes_on_the_results": {"doubts": ["In this stack, the bottom electrode's planes 1 and 2, counted from the film, rearranged, with atoms up to 1.2 Å (rms) from its crystal's sites."]}, "run_times": ["r²SCAN+rVV10 relaxation of the film's bulk crystal in VASP (4 atoms): 126 s on 32 vCPUs (AMD EPYC).", "r²SCAN+rVV10, PBEsol, LDA, RPBE, TASK band edges of the film's bulk crystal in VASP (4 atoms): 22 s on 32 vCPUs (AMD EPYC).", "HSE06 band edges of the film's bulk crystal in VASP (4 atoms): 49 s on 32 vCPUs (AMD EPYC).", "r²SCAN+rVV10 Berry phases and PBEsol optical permittivity of the film's bulk crystal in VASP (4 atoms): 206 s on 32 vCPUs (Intel Xeon).", "r²SCAN+rVV10 relaxation of an electrode's bulk crystal in VASP (4 atoms): 194 s on 16 vCPUs (AMD EPYC).", "search for an interface's structure with the learned potential PET-MAD, 2 runs (101 atoms): 590 to 599 s each on 32 vCPUs (AMD EPYC).", "first relaxation of a capacitor with the learned potential PET-MAD, 4 runs (129 to 157 atoms): 15 to 18 s each on 8 vCPUs (AMD EPYC).", "r²SCAN+rVV10 relaxation of a capacitor in VASP, with steps from PET-MAD, 4 runs (129 to 157 atoms): 1,293 to 2,738 s each on 32 vCPUs (AMD EPYC).", "r²SCAN+rVV10 single point of a capacitor in VASP, with Bader charges by critic2 (157 atoms): 1,273 s on 32 vCPUs (AMD EPYC).", "PBEsol, LDA, RPBE single points of a capacitor in VASP (157 atoms): 715 s on 32 vCPUs (AMD EPYC).", "PBEsol single point of a capacitor in VASP (157 atoms): 482 s on 32 vCPUs (AMD EPYC).", "r²SCAN+rVV10 single point of a capacitor with spin in VASP (157 atoms): 1,172 s on 32 vCPUs (AMD EPYC).", "TASK single point of a capacitor in VASP (157 atoms): 613 s on 32 vCPUs (AMD EPYC).", "r²SCAN+rVV10 band edges and Berry phase of a crystal that repeats the film's middle in VASP (4 atoms): 48 s on 32 vCPUs (AMD EPYC)."]}